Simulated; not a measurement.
{"formula": "GaCr3N2", "space_group": "Cmcm", "property": "Bader charges", "method": {"name": "r²SCAN, with Bader's analysis of the density", "program": "our DFT code", "known_error": "In our tests on over 100 crystals, our DFT code's and VASP's mean charges of an element differed by 0.01 e in the median, and by about 0.3 e at most, in perchlorates, where our DFT code's match a calculation with all the electrons."}, "notes": ["Sites are numbered by element in the order of the structure's list, and are given only where an element's atoms differ by 0.05 e or more.", "A Bader charge is not an oxidation state: in a salt it's usually smaller, and in an alloy it also counts how the atoms share the space.", "Our own script averages the atoms' charges, and gives any maximum of the density on a bond between two like atoms of a non-metal or metalloid to those atoms.", "Electrons between the atoms, as in an electride, count as an atom's unless the density has a maximum there.", "The remaining notes are on the crystal's structure and ground state.", "r²SCAN can give a metal moments that are too large, or that the real one lacks, and can choose the wrong order."], "structure": {"cell": {"a": 2.966, "b": 4.883, "c": 17.837}, "sites": [["Ga", "4c", 0, 0.022, 0.25], ["Cr", "4a", 0, 0, 0], ["Cr", "8f", 0, 0.3095, 0.633], ["N", "8f", 0, 0.3426, 0.069]], "relaxed_in": "r²SCAN", "starting_structure": "a calculated one from the Open Quantum Materials Database"}, "values": {"mean_charges_e": {"Ga": -0.55, "Cr": 1.24, "N": -1.59}, "charges_of_unlike_sites_e": {"Cr1": 1.56, "Cr2": 1.09}, "mean_basin_volumes_Å3": {"Ga": 17.3, "Cr": 9.1, "N": 9.9}}, "ground_state": {"method": "r²SCAN", "program": "our DFT code", "energy_above_hull_meV_per_atom": 22, "magnetic_order": "antiferromagnetic"}, "notes_on_the_results": {"notes": ["The remaining notes are on the crystal's structure and ground state.", "The crystal's relaxation began in space group P6_3/mmc with 12 atoms in the primitive cell, and didn't keep that symmetry."]}, "run_times": {"this_property": ["Our DFT code, r²SCAN single point with Bader charges (24 atoms, 336 k-points, spin-polarised): 54 s on 16 vCPUs (AMD EPYC)."]}}